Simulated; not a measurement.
{"material": "amorphous SiO₂/largely crystalline HfO₂ with an oxide layer of 50% Sc and 50% Sr", "family": "dipole layers between amorphous silica and largely crystalline hafnia", "design": {"dopant": "Sr", "codopant": "Sc", "share": 50}, "added_cations_1e14_per_cm2": {"Sc": 3.63, "Sr": 3.63}, "method": "Learned potentials made this structure. NEP89 quenched the two films, and PET-MAD relaxed them, and then, with every mass set to 25 u, melted the middle of the stack at 5000 K, held it at 3200 K for 4.5 ps, cooled it to 1400 K in 9 ps and then to 100 K, and relaxed it. r²SCAN at 500 eV (PAW, Γ point, dipole correction) then relaxed it for up to 12 steps, towards 0.12 eV/Å. Atoms tagged 0 stayed where the potentials put them, and those tagged 2 moved as one body. The undoped stacks' and crystalline oxides' values were calculated beforehand in the DFT code, with the same PAW files. A threshold shift is the vacuum step of a blank, which is the same stack with a layer of HfO₂, less this stack's.", "check_against_measurements": "This method missed its check: for six elements, differences between mean shifts were 0.32 V off, where 0.25 was allowed and predicting no change gives 0.44. That supports a large change's direction, and not its size. The other quantities are unchecked. Measured with Sc alone, in other stacks: −0.05 V for a whole film of its oxide, with fixed charge taken out (Adachi et al., ECS Transactions 11(4), 157, 2007). Measured with Sr alone, in other stacks: the most negative of five caps of unknown dose (Kirsch et al., Applied Physics Letters, 2008), whose shifts were 0.25 to 0.6 V in size (Sivasubramani et al., VLSI Symposium 2007).", "limits": "There is no silicon channel, gate metal or fixed charge, and the layer was put at the interface by hand. The potentials have no explicit long-range electrostatics. PET-MAD's energies favour large dipoles more than r²SCAN's do, so it probably exaggerates differences between layers. The slab's free faces can set its gap. The melt's height is fixed by an assumed volume for each oxide, which the added thickness mostly repeats.", "note": "This is one small glass. Its step scatters from glass to glass by 0.6 to 1.2 V, depending on the layer, so only the mean of many is a prediction. A state's shares are as the DFT code divides it among the atoms, and another division would give other shares.", "zero_of_the_shifts": "The blank only adds HfO₂ to HfO₂, which should shift nothing, yet its vacuum step lies 0.26 ± 0.05 V from that of the stack with no layer, for an unknown cause. So the zero of these shifts is unsure by about that much, and those from the blank were mostly more negative than the measured ones.", "threshold_shift_of_all_cells_V": {"mean": -0.715, "standard_error": 0.079, "cells": 128, "mean_from_the_stack_with_no_layer": -0.45}, "r2SCAN": {"vacuum_step_hafnia_less_silica_eV": -0.934, "slab_gap_eV": 4.258, "highest_filled_state_shares": {"O": 0.94, "Si": 0.0, "Hf": 0.06, "Sc": 0.0, "Sr": 0.0}, "lowest_empty_state_shares": {"O": 0.38, "Si": 0.0, "Hf": 0.61, "Sc": 0.0, "Sr": 0.0}, "threshold_shift_V": -0.768, "largest_force_left_eV_per_angstrom": 0.091, "dopants": {"Sc": {"effective_coordination_number": 5.09, "oxygen_bond_angstrom": 2.086, "share_of_its_oxygens_on_Si": 0.37, "share_of_its_oxygens_on_Hf": 0.68}, "Sr": {"effective_coordination_number": 5.46, "oxygen_bond_angstrom": 2.552, "share_of_its_oxygens_on_Si": 0.73, "share_of_its_oxygens_on_Hf": 0.36}}, "Si_O_Si_bridges": 39, "oxygens_on_one_Si": 18, "O_O_bonds": 0}, "structure_from_the_learned_potentials": {"cell_angstrom": [10.5, 10.5, 29.0], "elements": "O O O O O Si Si Si Si O Si Si O O O O O O O O Si Si O O Si Si O O O O Si O O Si Si O O Si O O Si Si Si Si O Si O O O O O O Si Si O O O Si O O O O O Si O O O O O Si O O Hf O Hf Hf Hf Hf O O O O O O O O O O O Hf O O O O O O O O O O O O O O Hf Hf Hf O O O O O Hf Hf Hf O O O O O Hf Hf Hf Hf Hf Hf O Hf O Hf Hf O O O O O Hf Hf O O Hf O O O O O Sc Sr Sc Sr O O O O Sc Sr Sr Sc O O O O", "tags": "011010011110010011100101011000111100001111111011100001110000000000111001221111211121211221222121121212211212212121211212122122221122111121222112111111111111111111", "positions_angstrom": [[1.5, 6.109, 8.695], [2.478, 0.089, 12.632], [8.574, 7.631, 12.276], [9.453, 1.032, 5.368], [0.29, 6.075, 12.291], [4.208, 8.184, 6.374], [9.647, 2.476, 6.163], [0.166, 3.22, 15.249], [10.071, 7.55, 11.805], [5.018, 10.462, 11.461], [8.22, 4.506, 9.504], [3.072, 6.487, 8.562], [7.533, 4.379, 8.065], [0.836, 4.303, 14.179], [8.498, 3.562, 5.75], [2.8, 2.696, 7.688], [3.157, 2.647, 12.06], [3.196, 5.218, 12.134], [7.43, 5.132, 13.075], [9.347, 2.106, 7.726], [7.524, 4.675, 6.478], [0.492, 5.873, 13.921], [7.769, 8.031, 7.807], [4.312, 3.88, 14.225], [6.704, 9.218, 7.837], [10.494, 6.602, 8.963], [5.479, 3.884, 11.868], [3.265, 4.152, 5.603], [8.193, 6.123, 6.094], [9.105, 8.671, 5.567], [4.025, 3.865, 12.674], [6.956, 1.181, 19.252], [2.261, 1.41, 10.021], [8.041, 1.676, 10.744], [9.963, 10.041, 5.88], [0.976, 9.902, 5.36], [5.645, 8.907, 6.652], [2.952, 1.328, 8.552], [6.608, 1.444, 10.037], [0.631, 1.718, 15.003], [6.461, 5.212, 11.816], [3.904, 6.65, 11.657], [2.162, 1.378, 11.704], [6.039, 2.421, 18.724], [9.693, 5.226, 9.335], [2.338, 2.895, 6.131], [8.016, 1.555, 12.317], [3.57, 6.721, 10.075], [7.208, 5.36, 10.391], [3.351, 7.867, 7.727], [0.69, 3.065, 5.999], [9.98, 10.101, 7.502], [4.397, 5.188, 6.241], [5.502, 0.237, 9.968], [5.992, 9.309, 9.298], [5.497, 6.518, 11.912], [5.934, 4.643, 6.038], [2.359, 10.478, 5.976], [3.961, 5.355, 7.81], [3.424, 9.337, 5.554], [2.252, 0.192, 7.608], [2.692, 1.472, 5.381], [4.458, 0.77, 8.816], [8.807, 7.499, 6.7], [10.143, 7.243, 7.563], [4.354, 6.725, 5.626], [10.339, 7.595, 10.196], [0.673, 1.911, 11.929], [8.619, 3.169, 10.3], [9.003, 0.622, 8.284], [7.481, 0.161, 7.854], [3.441, 7.9, 12.529], [3.941, 5.052, 23.211], [5.091, 3.301, 23.636], [10.221, 8.576, 19.603], [8.081, 5.387, 19.548], [2.078, 8.85, 13.718], [7.111, 9.817, 15.572], [10.341, 3.311, 23.64], [9.308, 10.243, 20.106], [5.155, 5.729, 17.718], [1.435, 2.912, 19.751], [2.649, 3.309, 23.586], [0.464, 6.255, 17.378], [5.411, 5.052, 21.822], [9.315, 3.73, 19.203], [7.926, 5.4, 17.525], [5.41, 8.554, 21.819], [10.337, 10.31, 23.634], [3.82, 9.734, 16.927], [7.895, 10.308, 23.585], [7.937, 8.558, 21.628], [5.412, 1.555, 21.817], [10.319, 9.087, 17.69], [2.646, 10.306, 23.582], [1.27, 7.199, 19.954], [8.23, 7.934, 16.067], [2.69, 1.561, 21.627], [2.951, 8.133, 17.484], [2.688, 8.559, 21.622], [0.74, 9.26, 15.225], [5.088, 10.304, 23.632], [5.086, 6.802, 23.634], [6.67, 8.82, 13.912], [10.313, 7.677, 16.216], [1.276, 10.31, 22.109], [2.928, 8.382, 19.536], [7.939, 5.056, 21.63], [10.337, 6.807, 23.636], [6.082, 6.394, 15.268], [7.894, 6.811, 23.585], [9.157, 6.957, 19.595], [6.529, 3.305, 22.11], [8.899, 1.522, 19.635], [1.279, 3.311, 22.111], [1.504, 10.109, 19.975], [6.453, 6.433, 19.932], [7.941, 1.56, 21.629], [3.981, 10.088, 19.023], [7.898, 3.308, 23.587], [4.596, 5.23, 19.517], [3.938, 8.554, 23.208], [9.189, 8.557, 23.213], [0.958, 4.611, 18.489], [6.525, 6.804, 22.11], [9.192, 5.057, 23.214], [2.644, 6.809, 23.578], [3.944, 1.554, 23.21], [4.038, 6.942, 20.113], [2.676, 1.283, 19.251], [6.527, 10.306, 22.11], [0.16, 8.559, 21.823], [2.261, 0.66, 17.364], [4.421, 2.312, 18.84], [9.458, 1.543, 17.748], [6.357, 3.679, 19.822], [9.192, 1.56, 23.214], [6.596, 6.903, 17.011], [0.162, 1.563, 21.823], [2.69, 5.054, 21.625], [1.274, 6.808, 22.107], [1.645, 6.84, 14.544], [3.648, 9.397, 14.898], [0.16, 5.058, 21.821], [8.843, 0.168, 15.455], [0.47, 8.707, 12.456], [5.041, 9.902, 13.344], [3.601, 5.57, 15.886], [8.579, 3.418, 17.159], [6.775, 2.88, 14.174], [9.641, 6.39, 14.637], [5.805, 8.95, 16.963], [0.557, 3.65, 16.799], [5.831, 0.626, 14.757], [7.661, 6.966, 13.982], [9.869, 0.363, 13.225], [0.915, 4.022, 11.006], [0.144, 0.395, 16.514], [2.858, 4.87, 18.432], [9.037, 3.364, 15.224], [6.664, 2.81, 17.271], [9.075, 0.66, 9.906]]}, "structure_after_r2SCAN": {"cell_angstrom": [10.5, 10.5, 29.0], "elements": "O O O O O Si Si Si Si O Si Si O O O O O O O O Si Si O O Si Si O O O O Si O O Si Si O O Si O O Si Si Si Si O Si O O O O O O Si Si O O O Si O O O O O Si O O O O O Si O O Hf O Hf Hf Hf Hf O O O O O O O O O O O Hf O O O O O O O O O O O O O O Hf Hf Hf O O O O O Hf Hf Hf O O O O O Hf Hf Hf Hf Hf Hf O Hf O Hf Hf O O O O O Hf Hf O O Hf O O O O O Sc Sr Sc Sr O O O O Sc Sr Sr Sc O O O O", "tags": "011010011110010011100101011000111100001111111011100001110000000000111001221111211121211221222121121212211212212121211212122122221122111121222112111111111111111111", "positions_angstrom": [[1.5, 6.109, 8.695], [2.431, 0.158, 12.587], [8.496, 7.707, 12.162], [9.453, 1.032, 5.368], [0.237, 6.196, 12.206], [4.208, 8.184, 6.374], [9.647, 2.476, 6.163], [0.14, 3.338, 15.125], [10.005, 7.655, 11.726], [4.967, 10.533, 11.422], [8.199, 4.545, 9.506], [3.072, 6.487, 8.562], [7.533, 4.379, 8.065], [0.782, 4.402, 14.019], [8.498, 3.562, 5.75], [2.8, 2.696, 7.688], [3.091, 2.722, 11.998], [3.16, 5.286, 12.145], [7.397, 5.177, 13.037], [9.347, 2.106, 7.726], [7.524, 4.675, 6.478], [0.427, 5.981, 13.828], [7.769, 8.031, 7.807], [4.271, 3.888, 14.183], [6.704, 9.218, 7.837], [10.498, 6.627, 8.964], [5.423, 3.94, 11.816], [3.265, 4.152, 5.603], [8.193, 6.123, 6.094], [9.105, 8.671, 5.567], [3.979, 3.911, 12.633], [6.916, 1.408, 19.074], [2.235, 1.414, 9.993], [8.017, 1.712, 10.723], [9.963, 10.041, 5.88], [0.976, 9.902, 5.36], [5.645, 8.907, 6.652], [2.952, 1.328, 8.552], [6.6, 1.466, 9.998], [0.602, 1.838, 14.89], [6.419, 5.252, 11.79], [3.881, 6.699, 11.645], [2.116, 1.433, 11.658], [5.988, 2.634, 18.538], [9.671, 5.273, 9.358], [2.338, 2.895, 6.131], [7.955, 1.609, 12.296], [3.591, 6.724, 10.058], [7.163, 5.397, 10.365], [3.351, 7.867, 7.727], [0.69, 3.065, 5.999], [9.98, 10.101, 7.502], [4.397, 5.188, 6.241], [5.504, 0.254, 9.949], [6.001, 9.318, 9.302], [5.471, 6.569, 11.921], [5.934, 4.643, 6.038], [2.359, 10.478, 5.976], [3.961, 5.355, 7.81], [3.424, 9.337, 5.554], [2.252, 0.192, 7.608], [2.692, 1.472, 5.381], [4.458, 0.77, 8.816], [8.807, 7.499, 6.7], [10.143, 7.243, 7.563], [4.354, 6.725, 5.626], [10.32, 7.69, 10.126], [0.622, 1.958, 11.864], [8.597, 3.205, 10.293], [9.003, 0.622, 8.284], [7.481, 0.161, 7.854], [3.381, 7.967, 12.46], [3.888, 5.272, 23.028], [5.038, 3.521, 23.453], [10.142, 8.789, 19.463], [8.026, 5.597, 19.374], [2.013, 8.926, 13.639], [7.07, 9.933, 15.478], [10.288, 3.531, 23.457], [9.282, 10.483, 19.969], [5.078, 5.871, 17.578], [1.376, 3.105, 19.597], [2.596, 3.529, 23.404], [0.383, 6.422, 17.259], [5.358, 5.273, 21.639], [9.272, 3.939, 19.062], [7.872, 5.585, 17.36], [5.357, 8.774, 21.637], [10.284, 10.53, 23.452], [3.799, 9.943, 16.783], [7.842, 10.528, 23.403], [7.884, 8.778, 21.445], [5.359, 1.776, 21.634], [10.214, 9.254, 17.543], [2.593, 10.526, 23.4], [1.203, 7.41, 19.784], [8.148, 8.066, 15.92], [2.637, 1.781, 21.445], [2.898, 8.359, 17.326], [2.635, 8.78, 21.44], [0.653, 9.383, 15.105], [5.035, 10.525, 23.45], [5.033, 7.023, 23.452], [6.636, 8.956, 13.806], [10.222, 7.818, 16.094], [1.223, 10.531, 21.927], [2.862, 8.59, 19.359], [7.886, 5.277, 21.448], [10.284, 7.027, 23.453], [5.978, 6.54, 15.138], [7.841, 7.031, 23.403], [9.083, 7.174, 19.449], [6.476, 3.525, 21.927], [8.859, 1.75, 19.485], [1.226, 3.531, 21.929], [1.448, 10.31, 19.788], [6.399, 6.645, 19.751], [7.888, 1.78, 21.446], [3.943, 10.295, 18.879], [7.845, 3.528, 23.404], [4.527, 5.44, 19.394], [3.886, 8.774, 23.026], [9.136, 8.778, 23.031], [0.908, 4.797, 18.36], [6.472, 7.025, 21.928], [9.139, 5.277, 23.032], [2.592, 7.03, 23.396], [3.891, 1.774, 23.028], [3.981, 7.165, 19.946], [2.627, 1.478, 19.077], [6.474, 10.526, 21.927], [0.107, 8.78, 21.641], [2.206, 0.843, 17.211], [4.372, 2.5, 18.629], [9.437, 1.758, 17.606], [6.284, 3.888, 19.645], [9.14, 1.78, 23.032], [6.491, 7.058, 16.879], [0.109, 1.784, 21.641], [2.637, 5.275, 21.443], [1.221, 7.029, 21.924], [1.58, 6.933, 14.463], [3.582, 9.483, 14.797], [0.107, 5.279, 21.639], [8.772, 0.324, 15.38], [0.389, 8.812, 12.391], [4.972, 9.976, 13.3], [3.525, 5.614, 15.781], [8.55, 3.621, 17.013], [6.723, 2.943, 14.163], [9.571, 6.493, 14.535], [5.753, 9.089, 16.858], [0.556, 3.838, 16.643], [5.727, 0.717, 14.723], [7.582, 7.069, 13.874], [9.822, 0.444, 13.172], [0.843, 4.082, 11.045], [0.098, 0.54, 16.417], [2.8, 5.054, 18.31], [9.018, 3.49, 15.096], [6.625, 3.025, 17.09], [9.061, 0.687, 9.907]]}, "run_times": ["melt and quench of 2 cells with the learned potential PET-MAD, 64 runs (162 atoms): 1,805 to 4,701 s each on 4 vCPUs (AMD EPYC, Intel Xeon).", "r²SCAN relaxation, 128 runs (162 atoms): 118 to 1,779 s each on 16 vCPUs (AMD EPYC, Intel Xeon).", "HSE06 single point, 4 runs (162 atoms): 430 to 992 s each on 16 vCPUs (AMD EPYC, Intel Xeon)."]}